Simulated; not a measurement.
{"formula": "CdIn2F4", "space_group": "I4/mmm", "property": "spin–orbit splittings at the band edges", "method": {"name": "r²SCAN with spin–orbit coupling", "program": "dft", "known_error": "In our tests on 11 semiconductors with no atom heavier than tellurium, r²SCAN's split-off energies were typically 5% under the measured ones (in Carrier and Wei, arXiv:cond-mat/0403409), while its gaps are usually too narrow, and its spin splittings have had only one test against measurement (Sakano et al., arXiv:1205.3005)."}, "notes": ["The bands, and so the gap, were made self-consistent with spin–orbit coupling, with no atom moved.", "The crystal has an inversion, which with time reversal keeps every level twofold, so no band's spins are split.", "Coordinates of k are in the reciprocal axes of the conventional cell."], "caution": "The crystal's structure or ground state is in some doubt; see the notes after the results.", "structure": {"cell": {"a": 3.84, "c": 15.368}, "sites": [["Cd", "2a", 0, 0, 0], ["In", "4e", 0, 0, 0.3202], ["F", "8g", 0, 0.5, 0.0873]], "relaxed_in": "r²SCAN+rVV10", "starting_structure": "a calculated one from the Alexandria database"}, "values": {"r²SCAN_gap_without_the_coupling_eV": 0.93, "r²SCAN_gap_with_the_coupling_eV": 0.92, "valence_top_at": "near k = (0.13, 0.13, 0.01)", "conduction_bottom_at": "zone-boundary point k = (0.5, 0.5, 0)", "valence_spin_splitting_meV": 0, "valence_spin_splitting_coefficient_α_eV_Å": 0, "conduction_spin_splitting_meV": 0, "conduction_spin_splitting_coefficient_α_eV_Å": 0}, "ground_state": {"method": "r²SCAN+rVV10", "program": "dft", "energy_above_hull_meV_per_atom": 0, "magnetic_order": "none"}, "notes_on_the_results": {"notes": ["Without the coupling, neither edge is a threefold level that lies clear of the other bands, so no split-off energy is given.", "The remaining notes are on the crystal's structure and ground state.", "At its size, the gap in r²SCAN+rVV10 is typically 20 to 40% too narrow, by our tests, and can be under half the real one."]}, "run_times": {"this_property": ["r²SCAN single point, 2 runs (7 atoms): 8 s (72 k-points) and 13 s (400 k-points) on 4 vCPUs (Intel Xeon).", "r²SCAN single point with band energies, 2 runs (7 atoms, 243 k-points): 12 s (bands at 31 k-points) and 20 s (bands at 128 k-points) on 4 vCPUs (Intel Xeon).", "r²SCAN+SOC single point with band energies (7 atoms, 147 k-points, with a search for the band edges over many further k-points): 6 s on 16 vCPUs (AMD EPYC).", "Together these used 5.1 vCPU-minutes."]}}